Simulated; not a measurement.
{"series": "The residual resistivity of Ir (fcc) with Pd on sites of Ir", "what_changes": "their number", "about": "These values are gathered from the members' own records, and the series may have further members that aren't given here. A pair of members is compared in the methods that have both. The methods disagree on it if two put it in opposite orders, each by more than any stated margin, and it's otherwise too close to tell if one is within that margin. Signs are counted likewise. A percentage is null where the mean size is within the margin. Agreement between methods doesn't show that they're right.", "quantities": [{"quantity": "the residual resistivity, in µΩ·cm", "methods_and_checks": ["The Kubo–Greenwood formula on plane-wave DFT in VASP, with our own extrapolation from an added scattering rate η to none, in three random supercells of about 200 sites, with their atoms at rest after relaxations by a learned potential and then PBEsol. The cells' scatter leaves a value unsure by several per cent or more, in all the methods alike, so close members' order is unsure. We didn't calculate whether a crystal would hold so much disorder. We compared about 680 of our results with about 3 defects for each 100 sites, in PBEsol, with the dilute limit by another method and program, which they needn't match exactly. In hosts with ample carriers, about 530 defects with no spin gave a median of 0.99 times that limit, with four fifths between 0.78 and 1.22 times, and all between 0.3 and 2.5. Another 70 weak scatterers, whose limit is under 5 µΩ·cm, gave 0.8 to 2.3 times, and 34 that were run with spin 0.2 to 1.9. In semimetals and other hosts with few carriers, 46 gave 0.1 to 3.3 times. That leaves out the cases that we call unresolved and ten whose guests lay in another place, and no larger amount was compared. The functionals share these errors, so their spread is no bound on them. This method narrowly passed its lab check on crystals. r²SCAN (or PBEsol, for three with moments) was off by a factor of 1.32 on average, where our limit for passing is 1.35, against the measured residual resistivities of 21 crystals with 2 to 26% of vacancies or solutes. It gave 0.6 to 1.3 times the measured value, but 3.5 times for one nitride whose perfect crystal is unstable. It put in the right order all ten pairs that differ only in amount, and whose measured values differ by over 20%. None had interstitials or exchanged atoms, and none was of NiAl, TiN, Ru, Mo, Rh or Ir."], "members": [{"member": "2.9 for each 100 of all its sites", "note": "Spin–orbit coupling, which these values lack, raised the resistivity of a lone defect of their sort by 18% in our other runs.", "r²SCAN": 4.1, "PBEsol": 4.0, "LDA": 3.9}, {"member": "12.0 for each 100 of all its sites", "note": "Spin–orbit coupling, which these values lack, raised the resistivity of a lone defect of their sort by 18% in our other runs.", "r²SCAN": 15.6, "PBEsol": 15.1, "LDA": 14.8}], "agreement": {"margin": 2.0, "all methods": {"on_each_member's_sign": {"agree": 2, "disagree": 0}, "on_each_pair's_order": {"agree": 1, "disagree": 0}}, "PBEsol against r²SCAN": {"on_each_member's_sign": {"agree": 2, "disagree": 0}, "on_each_pair's_order": {"agree": 1, "disagree": 0}, "mean_difference": -0.3, "mean_absolute_difference_as_percent_of_the_mean_size": 3.0, "mean_absolute_difference_in_changes_between_members_as_percent_of_their_mean_size": 3.5}, "LDA against r²SCAN": {"on_each_member's_sign": {"agree": 2, "disagree": 0}, "on_each_pair's_order": {"agree": 1, "disagree": 0}, "mean_difference": -0.5, "mean_absolute_difference_as_percent_of_the_mean_size": 5.1, "mean_absolute_difference_in_changes_between_members_as_percent_of_their_mean_size": 5.2}}}]}